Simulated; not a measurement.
{"formula": "PdPtAgZn", "space_group": "P4mm", "property": "surface energy and work function", "of": {"face": "(1 0 1)", "terminations": ["half a plane of Pd, with Ag at 0.61 Å beneath it as cut", "half a plane of Pd, with Zn at 0.74 Å beneath it as cut"]}, "method": {"name": "r²SCAN on a slab", "program": "dft", "known_error": "In our r²SCAN tests, work functions were 0.2 eV too low on average and up to 0.7 (37 faces of 16 crystals), and five elements' mean surface energies within 21% of measurement; compounds' are untested."}, "notes": ["The surface stress is rough: in our test on one face of a metal, it went from 0.8 to 1.9 N/m with the mesh and the thickness.", "The cut leaves half of one plane on each side, and a face that ends in a whole plane can have very different values.", "The cut breaks 8.9 Pd–Ag (2.84 Å), 8.9 Pd–Zn (2.60 Å), 8.9 Pt–Ag (2.87 Å), 8.9 Pt–Zn (2.61 Å), 4.5 Ag–Ag (2.90 Å), 4.5 Pd–Pd (2.90 Å), 4.5 Pt–Pt (2.90 Å) and 4.5 Zn–Zn (2.90 Å) bonds per nm², for the two new faces together.", "The slab's two sides differ, so its energy and stress are their means, and any pair of numbers is in the order of the terminations.", "The slab is bare and stoichiometric. A learned potential (PET-OMat) chose its cut and starting positions, from which r²SCAN relaxed it, with its middle held. A reconstruction may have been missed, and no other thickness was tried.", "The values leave out spin–orbit coupling."], "values": {"mean_surface_energy_J_per_m2": 1.55, "work_function_eV": [4.67, 4.51], "mean_tensile_surface_stress_averaged_over_directions_N_per_m": 1.4, "outer_atoms_move_out_from_slab_middle_A": [{"Pd": -0.13}, {"Pd": -0.14}]}, "structure": {"cell": {"a": 2.897, "c": 7.178}, "sites": [["Pd", "1a", 0, 0, 0], ["Pt", "1a", 0, 0, 0.4472], ["Ag", "1b", 0.5, 0.5, 0.7264], ["Zn", "1b", 0.5, 0.5, 0.2227]], "relaxed_in": "r²SCAN", "starting_structure": "a calculated one from the Alexandria database", "slab": {"atoms": 48, "thickness_A": 16.1, "surface_cell": {"a": 2.9, "b": 15.48, "gamma": 90.0}}}, "ground_state": {"method": "r²SCAN", "program": "dft", "energy_above_hull_meV_per_atom": 12, "magnetic_order": "none"}, "notes_on_the_results": {"notes": ["Another cut of this face gives 1.54 J/m², as the mean of its two sides."]}, "run_times": {"this_property": ["The learned potential PET-OMat, first guess at the structure, which DFT may not use (4 atoms): 10 s on 4 vCPUs (Intel Xeon).", "The learned potential PET-OMat, screening and relaxations of candidate slabs, 4 runs (at most 112 atoms): from 23 s (1 face) to 2.6 min (14 faces) on 16 vCPUs (AMD EPYC), summing to 4.3 min.", "r²SCAN relaxation in a fixed cell, 2 runs (8 atoms, 169 k-points, cell with vacuum): 42 s (3 steps) and 44 s (4 steps) on 4 vCPUs (Intel Xeon).", "r²SCAN relaxation in a fixed cell, 4 runs (cell with vacuum): from 26 s (20 atoms, 78 k-points, 5 steps) to 86 s (48 atoms, 39 k-points, 4 steps) on 16 vCPUs, summing to 3.9 min.", "r²SCAN single point, 7 runs: from 51 s (8 atoms, 361 k-points, cell with vacuum) to 3.5 min (8 atoms, 1,900 k-points) on 4 vCPUs (Intel Xeon), summing to 12 min.", "r²SCAN single point, 4 runs (cell with vacuum): from 35 s (24 atoms, 133 k-points) to 99 s (48 atoms, 76 k-points) on 16 vCPUs, summing to 4.2 min.", "Together these used 4.2 vCPU-hours.", "These runs were for 6 cuts of its faces together."]}}